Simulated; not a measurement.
{"formula": "EuB6", "space_group": "Pm-3m", "property": "the band gap in LAK, TASK, mTASK or HLE17, semilocal stand-ins for a hybrid", "method": {"name": "a meta-GGA made for gaps, starting from the crystal as relaxed in r²SCAN", "program": "VASP 6.6.1", "settings": {"functional": "LAK"}, "run_in": "LAK", "in_general": "Each meta-GGA is self-consistent on the ground state's structure and magnetic order, without spin–orbit coupling. In our tests against measured gaps, mean errors for s–p semiconductors and wide-gap insulators were: TASK +0.1 and −0.5 eV, mTASK +0.4 and +0.5, LAK −0.2 and −2.4, HLE17 −0.3 and −1.7, and r²SCAN −0.6 and −2.5. All were low for oxides with empty d shells, and TASK averaged −0.7 in oxides and fluorides. VASP gives the levels, and our own scripts find the band edges. Any check in GPAW calls Libxc through a wrapper of our own for LAK and HLE17, and makes some of its PAW files afresh.", "caveats": ["In an insulator, potentials of this kind put the f levels of Eu too near the Fermi level. So a real gap that involves them usually comes out too small, and is often missing where the shell holds electrons."]}, "notes": ["In an insulator, potentials of this kind put the f levels of Eu too near the Fermi level. So a real gap that involves them usually comes out too small, and is often missing where the shell holds electrons."], "structure": {"cell": {"a": 4.153}, "sites": [["Eu", "1a", 0, 0, 0], ["B", "6f", 0.2016, 0.5, 0.5]], "relaxed_in": "r²SCAN", "starting_structure": "a measured one from the Crystallography Open Database"}, "values": {"band_gap_in_LAK_in_eV": 0, "excess_of_the_least_direct_gap_over_the_band_gap_in_LAK_in_eV": null}, "notes_on_the_results": {"notes": ["Band gap in LAK, by VASP, on the structure and in the magnetic order that r²SCAN gave: none, so it is a metal. It keeps the ground state's symmetry and order of moments, so a gapped state with the orbitals or the charges ordered otherwise would be missed.", "Band gap in r²SCAN itself, by our DFT code in the ground state: none, so it is a metal.", "Moments within atomic spheres in LAK: Eu 6.77 μB (r²SCAN has 6.73)."]}, "run_times": {"this_calculation": ["VASP, LAK ground state and band-edge search, including its r²SCAN start (7 atoms, 500 k-points, spin-polarised): 1.7 min on 16 vCPUs (AMD EPYC)."]}}